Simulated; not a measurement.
{"formula": "Y3RuIn2", "space_group": "Cmmm", "property": "electric field gradients and quadrupole couplings", "method": {"name": "r²SCAN", "program": "dft", "known_error": "In our tests on 74 crystals, 83 quadrupole couplings of various elements lay typically 10% from the measured ones, and within 25% four times in five, though small ones can be far off."}, "notes": ["The gradients are for atoms at rest. Vzz is the tensor's principal value of largest size. A coupling is the size of eQVzz/h, for the isotope's tabulated quadrupole moment Q (Stone, IAEA, INDC(NDS)-0833, 2021). A site's number counts its element's sites in the structure's order.", "Spin–orbit coupling is left out, which can move the gradients at and beside In. In our tests it moved some heavy elements' by next to nothing, and Bi's in Bi₂Se₃ by over half."], "caution": "Some of these results are doubtful; see the notes after them.", "structure": {"cell": {"a": 5.092, "b": 15.172, "c": 7.486}, "sites": [["Y", "4k", 0, 0, 0.2344], ["Y", "8n", 0, 0.3254, 0.2236], ["Ru", "4i", 0, 0.1625, 0], ["In", "2b", 0.5, 0, 0], ["In", "2c", 0.5, 0, 0.5], ["In", "4j", 0, 0.164, 0.5]], "relaxed_in": "r²SCAN", "starting_structure": "a calculated one from the Alexandria database"}, "values": {"sites": {"Y1": {"Vzz_1e21_V_per_m2": 3.12, "asymmetry": 0.73}, "Y2": {"Vzz_1e21_V_per_m2": -2.19, "asymmetry": 0.64}, "Ru": {"Vzz_1e21_V_per_m2": -1.05, "asymmetry": 0.53, "isotope": "101Ru", "quadrupole_coupling_size_MHz": 11.7, "highest_NQR_line_MHz": 3.35}, "In1": {"Vzz_1e21_V_per_m2": 3.06, "asymmetry": 0.31, "Vzz_axis": "along c", "isotope": "115In", "quadrupole_coupling_size_MHz": 57.0, "highest_NQR_line_MHz": 9.43}, "In2": {"Vzz_1e21_V_per_m2": 4.42, "asymmetry": 0.03, "Vzz_axis": "along b", "isotope": "115In", "quadrupole_coupling_size_MHz": 82.5, "highest_NQR_line_MHz": 13.7}, "In3": {"Vzz_1e21_V_per_m2": 2.98, "asymmetry": 0.26, "Vzz_axis": "along a", "isotope": "115In", "quadrupole_coupling_size_MHz": 55.6, "highest_NQR_line_MHz": 9.22}}}, "ground_state": {"method": "r²SCAN", "program": "dft", "energy_above_hull_meV_per_atom": 30, "magnetic_order": "none"}, "notes_on_the_results": {"notes": ["By Löwdin's projections, In1's p orbital along the axis of Vzz holds 0.78 electrons, and the two across it 0.86 each on average; In2's p orbital along the axis of Vzz holds 0.75 electrons, and the two across it 0.80 each on average; In3's p orbital along the axis of Vzz holds 0.76 electrons, and the two across it 0.83 each on average. These counts move charge from anions to cations, so they compare only between sites with like neighbours, and to about 0.03 electron. In our tests an imbalance of under 0.2 electron followed the gradient poorly.", "At Y1, Y2 and Ru, a coarser mesh of k-points may change the gradient by up to a quarter, or by 0.04 × 10²¹ V/m² where it is small."]}, "run_times": {"this_property": ["r²SCAN single point with electric field gradients, 2 runs (12 atoms): 10 s (320 k-points) and 19 s (648 k-points) on 16 vCPUs (AMD EPYC).", "r²SCAN single point (12 atoms, 320 k-points): 18 s on 16 vCPUs (AMD EPYC).", "Together these used 13 vCPU-minutes."]}}